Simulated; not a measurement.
{"formula": "Cs2UI6", "space_group": "Fm-3m", "property": "magnetic ground state among collinear orders", "method": {"name": "r²SCAN+U (U = 1 eV on uranium)", "program": "dft", "known_error": "On oxides and halides of Ce and uranium we have tested it on only two measured magnets, which are too few to give its error."}, "notes": ["The moments are spins alone, and a site's is that within a sphere whose radius is about 0.4 of its atom's shortest bond.", "The values with spin–orbit coupling rest on a further run, with no atom moved and the spins started along c. All the others leave it out. A small change in an actinide's spin doesn't show that the coupling matters little.", "The moments on uranium are the spins alone, without the orbital moment, which opposes the spin and is usually as large or larger. The real moments on uranium, and their order, may be quite different, or they may vanish.", "In our tests on UO₂, CeO₂ and CeF₃, the gap in r²SCAN+U was about 1 to 3 eV too narrow (against the measured gaps in Chen and Kaltsoyannis, J. Phys. Chem. C 126, 11426, 2022; Lukens et al., Chemical Science, 2023; and Itoh et al., Journal of Luminescence, 2009).", "With spin–orbit coupling a gap in r²SCAN+U is usually too narrow, so it needn't be nearer the real one than the gap without."], "caution": "Some of these results are doubtful; see the notes after them.", "structure": {"cell": {"a": 12.071}, "sites": [["Cs", "8c", 0.25, 0.25, 0.25], ["U", "4a", 0, 0, 0], ["I", "24e", 0.2501, 0, 0]], "relaxed_in": "r²SCAN+U (U = 1 eV on uranium)", "starting_structure": "a calculated one, made by putting other elements into a structure from the Materials Project or the Crystallography Open Database and relaxing it with the learned potential PET-OMat"}, "values": {"magnetic_order": "antiferromagnetic", "kind_of_order_is_decided_in_this_method": false, "net_moment_μB_per_formula_unit": 0.0, "site_moments_μB": {"U": [2.05, -2.05], "I": [0.03, -0.03, 0.0]}, "with_spin_orbit": {"sizes_of_spin_moments_μB": {"U": 1.91}}, "without_it_on_the_same_k_points": {"sizes_of_spin_moments_μB": {"U": 2.05}}, "list_of_orders": [{"order": "the ground state's order (spins opposed in all of the U–U pairs at 8.48 Å and half at 8.56 Å)", "energy_meV_per_magnetic_atom": -320}, {"order": "spins opposed in half of the U–U pairs at 8.48 Å and half at 8.56 Å", "energy_meV_per_magnetic_atom": -320}, {"order": "spins opposed in none of the U–U pairs at 8.48 Å and all at 8.56 Å", "energy_meV_per_magnetic_atom": -319}, {"order": "parallel spins", "energy_meV_per_magnetic_atom": 0}]}, "ground_state": {"method": "r²SCAN+U", "program": "dft", "energy_above_hull_meV_per_atom": 0}, "notes_on_the_results": {"notes": ["By their coarse meshes of k-points, the list's energies can be several meV off.", "The magnetic order is undecided, since the states that were compared may fill their orbitals differently. The values are for the one that ends lowest. Spins are opposed in 2/3 of the U–U pairs at 8.54 Å and in none at 12.07 Å. The spins form alternating (100) layers, 6.0 Å apart. With its spins parallel, the net moment is 2.00 μB per formula unit, which counts the spin outside the spheres too.", "This is the lowest state, but for one that is told of below, found from five collinear starts. The list's distances and energies, per U, are from rougher runs with fewer k-points, on the structure relaxed from parallel spins. With the two compared states relaxed and with the full k-points, this state lies 0.6 meV per U below parallel spins. The list leaves out the state without moments, which lies at +1683.", "Started afresh as the opposed orders were, parallel spins lie at −319 meV per U too, with another filling of the orbitals. So the differences from parallel spins in the list aren't couplings of the spins, and the order is in doubt.", "An earlier run with moments ended about 35 meV per atom below the ground state that is given, in a state of the electrons that the final runs didn't find again. So the crystal's energy is probably too high by about that, and the differences between its magnetic orders are in doubt.", "An order of the f orbitals strains the crystal by up to 1.3% and shifts atoms by up to 0.02 Å, which is averaged out in the structure that is given. Before that averaging, U has 6 I (4 at 3.01 and 2 at 3.04 Å).", "The electrons with a U may settle in several states, and this is the lowest that a search found in this cell. The orbitals with a U have less symmetry than the starting structure, and the atoms were free to follow. An order of f orbitals can distort a crystal far more here than it really does. A run that starts from free atoms' orbitals, with high parallel spins, ends instead in a metal. That lies 111 meV per atom above the lowest state that a search of the orbitals finds, with both on a starting guess that a learned potential had relaxed and DFT hadn't.", "The ground state's band edges weren't searched for again with spin–orbit coupling, so its gap with that may be too wide."]}}